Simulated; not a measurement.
{"formula": "InAs", "space_group": "P6_3mc", "property": "Seebeck coefficient against doping and temperature", "of": {"carriers": "electrons"}, "method": {"name": "Boltzmann equation at a constant relaxation time, on r²SCAN's bands with spin–orbit coupling and without rVV10", "program": "The DFT code and BoltzTraP2 26.3.1", "known_error": "In our tests on six undoped semimetals at 300 K, it had the wrong sign in four, and missed the measured coefficients by 9 to 177 μV/K. In later tests with the DFT code on ScAs and WSi₂, whose bands overlap by over 1 eV, it had the right signs, and missed their small coefficients by up to 7 μV/K. In our tests on 18 doped crystals with gaps under 1 eV in r²SCAN, it missed 76 measured coefficients by 24 μV/K in the median, and nine in ten by under 100."}, "notes": ["BoltzTraP2 interpolated the bands from 76 k-points that symmetry leaves distinct, and misses further points near the edges by about 3 meV.", "The undoped values hang on the gap, and the coefficient above all on the assumption that electrons and holes have the same relaxation time. At 300 K they hold only for a perfect crystal, since a real one's defects can outnumber so few carriers.", "Each mass is that of one parabolic band with as many electrons and the same conductivity or Seebeck coefficient. Those are of the electrons alone, and count the undoped crystal's own among them.", "The values without an axis are for grains of all orientations side by side.", "While one sign of carrier conducts, the coefficient depends on how the relaxation time changes with energy, and not on its length. The second set of values has scattering in proportion to the density of states, which in doped crystals missed measurements by more, nearly always falling short, and sometimes had the wrong sign.", "Doping only moves the Fermi level in the static crystal's bands, which is crude at 10²¹ per cm³. Phonon drag and polarons are left out, and whether the crystal can be so doped or so heated isn't calculated."], "caution": "Some of these results are doubtful; see the notes after them.", "structure": {"cell": {"a": 4.291, "c": 7.054}, "sites": [["In", "2b", "1/3", "2/3", 0], ["As", "2b", "1/3", "2/3", 0.3743]], "relaxed_in": "r²SCAN+rVV10", "starting_structure": "a calculated one from the Open Quantum Materials Database"}, "values": {"net_doping_per_cm3": [1e+18, 1e+19, 1e+20, 1e+21], "seebeck_coefficient_microvolt_per_K": {"300 K": [-74, -32, null, null], "600 K": [-120, -64, null, null], "900 K": [-110, -93, null, null]}, "seebeck_coefficient_with_scattering_by_density_of_states_microvolt_per_K": {"300 K": [-14, 0, null, null], "600 K": [-44, -2, null, null], "900 K": [-45, -8, null, null]}, "seebeck_coefficient_by_axis_microvolt_per_K": {"a": {"300 K": [-73, -31, null, null], "600 K": [-116, -62, null, null], "900 K": [-105, -91, null, null]}, "c": {"300 K": [-78, -33, null, null], "600 K": [-127, -66, null, null], "900 K": [-120, -97, null, null]}}, "conductivity_over_relaxation_time_1e18_per_ohm_m_s": {"300 K": [0.76, 3.8, null, null], "600 K": [0.84, 3.7, null, null], "900 K": [1.4, 3.5, null, null]}, "conductivity_over_relaxation_time_by_axis_1e18_per_ohm_m_s": {"a": {"300 K": [0.77, 3.7, null, null], "600 K": [0.84, 3.6, null, null], "900 K": [1.4, 3.4, null, null]}, "c": {"300 K": [0.74, 4.0, null, null], "600 K": [0.83, 3.9, null, null], "900 K": [1.5, 3.8, null, null]}}, "undoped_seebeck_coefficient_microvolt_per_K": {"300 K": -173, "600 K": -120, "900 K": -104}, "undoped_seebeck_coefficient_with_scattering_by_density_of_states_microvolt_per_K": {"300 K": -144, "600 K": -71, "900 K": -52}, "undoped_seebeck_coefficient_by_axis_microvolt_per_K": {"a": {"300 K": -167, "600 K": -114, "900 K": -98}, "c": {"300 K": -187, "600 K": -131, "900 K": -116}}, "undoped_conductivity_over_relaxation_time_1e18_per_ohm_m_s": {"300 K": 0.089, "600 K": 0.55, "900 K": 1.3}, "undoped_conductivity_over_relaxation_time_by_axis_1e18_per_ohm_m_s": {"a": {"300 K": 0.093, "600 K": 0.56, "900 K": 1.3}, "c": {"300 K": 0.083, "600 K": 0.54, "900 K": 1.3}}, "undoped_carriers_of_each_sign_per_cm3": {"300 K": 7.4e+16, "600 K": 7.5e+17, "900 K": 2.4e+18}, "fermi_level_above_the_conduction_band_bottom_eV": {"300 K": [0.14, 0.39, null, null], "600 K": [0.13, 0.38, null, null], "900 K": [0.17, 0.35, null, null]}, "conductivity_mass_in_electron_masses": {"300 K": [0.037, 0.074, null, null], "600 K": [0.045, 0.077, null, null], "900 K": [0.06, 0.081, null, null]}, "seebeck_mass_in_electron_masses": {"300 K": [0.026, 0.049, null, null], "600 K": [0.03, 0.05, null, null], "900 K": [0.04, 0.053, null, null]}, "highest_power_factor_over_relaxation_time_1e10_W_per_m_K2_s": {"300 K": 0.45, "600 K": 1.5, "900 K": 3.3}, "doping_at_that_power_factor_per_cm3": {"300 K": 3e+17, "600 K": 8e+18, "900 K": 2e+19}, "seebeck_coefficient_at_that_power_factor_microvolt_per_K": {"300 K": -119, "600 K": -69, "900 K": -73}, "with_a_coefficient_of_at_least_100_microvolt_per_K": {"highest_power_factor_over_relaxation_time_1e10_W_per_m_K2_s": {"600 K": 1.4, "900 K": 3.0}, "doping_at_that_power_factor_per_cm3": {"600 K": 3e+18, "900 K": 8e+18}, "seebeck_coefficient_at_that_power_factor_microvolt_per_K": {"600 K": -101, "900 K": -100}}, "gap_of_these_bands_eV": 0.11}, "ground_state": {"method": "r²SCAN+rVV10", "program": "dft", "energy_above_hull_meV_per_atom": 7, "magnetic_order": "none"}, "notes_on_the_results": {"notes": ["The undoped crystal's own electrons and holes change the coefficient by 10 μV/K or more up to 10¹⁸ per cm³ at 600 K and up to 10¹⁸ at 900 K, and the second set's often at heavier doping and lower temperature too. Those values hang on the gap, and on giving electrons and holes the same relaxation time. r²SCAN usually makes a gap too narrow. HSE06 gives these bands a gap of 0.36 eV.", "The bands have a gap of 0.11 eV, against a gap of 0.21 eV without spin–orbit coupling. A narrow gap or an overlap can change much with the method, and these results with it.", "Within 0.3 eV of their bottom, the conduction bands have minima at Γ (one valley).", "A null Seebeck coefficient at one doping is where the Fermi level would lie over 0.5 eV beyond the gap, which wasn't calculated.", "The highest power factor is sought among the dopings of 10¹⁷ to 10²¹ per cm³ that give the coefficient the carriers' own sign, and leave the Fermi level within 0.5 eV of the gap. At 900 K it is still rising at one of those limits. At 600 and 900 K its coefficient is under 100 μV/K in size, so the carriers' own conduction of heat would leave a poor thermoelectric.", "The remaining notes are on the crystal's structure and ground state.", "The crystal lies 7 meV per atom above another structure of this formula, a measured one (COD 1537448) in space group F-43m.", "In r²SCAN+rVV10, a gap as narrow as this crystal's is often half the real one, or less."]}, "run_times": {"this_property": ["r²SCAN single point, 2 runs (4 atoms): 6 s (108 k-points) and 10 s (486 k-points) on 4 vCPUs (Intel Xeon).", "r²SCAN single point with band energies, 2 runs (4 atoms, 245 k-points): 6 s (bands at 3 k-points) and 14 s (bands at 112 k-points) on 4 vCPUs (Intel Xeon).", "r²SCAN+SOC single point with band energies, 4 runs (4 atoms, 196 k-points): from 25 s (bands at 48 k-points) to 38 s (bands at 40 k-points) on 4 vCPUs (Intel Xeon), summing to 2.0 min.", "BoltzTraP2, band interpolation and Boltzmann transport (4 atoms, 12 bands, 76 irreducible k-points): 14 s on 4 vCPUs (AMD EPYC).", "BoltzTraP2, band interpolation and search for valleys (4 atoms, 12 bands, 76 irreducible k-points): 11 s on 4 vCPUs (AMD EPYC).", "Together these used 12 vCPU-minutes."]}}